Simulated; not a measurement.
{"film": "amorphous In–Ga–Zn oxide (In:Ga:Zn = 2:1:2)", "defect": "an oxygen vacancy", "method": "Plane-wave PAW DFT in VASP 6.6.1, with the potentials In_d, Ga_d_GW, Zn, O and H, at 450 eV, in a periodic amorphous cell of about 72 metal atoms, made self-consistent at the one k-point (¼, ¼, ¼). Each run begins with a rough one in PBEsol, which in a charged cell gives a BRMIX warning, as it starts from neutral atoms. Every run is a single point at a structure that r²SCAN relaxed in our DFT code, in a cell that a learned potential had quenched. A defect's structure is a minimum from a search about one site. It needn't be the lowest there, nor its charge the stable one. The cell has one defect for about 100 O, and a uniform background cancels any charge. Its O are matched to the perfect film's by the least movement, which also names any vacant site, and a distance from the defect is from the nearest of that site and its H. r²SCAN and LAK are meta-GGAs, and HSE06 is a screened hybrid. A hyperfine coupling, as ESR or ENDOR sees it, is between the cell's one unpaired electron and a nucleus, with the atoms at rest, scalar relativity and no spin–orbit coupling. It has an isotropic (Fermi contact) part and a dipolar one, and its principal values include both. The core's polarisation is included for O, and left out for the metals. The nuclear g-factors are 5.586 for ¹H, −0.758 for ¹⁷O, 1.231 for ¹¹⁵In, 1.344 for ⁶⁹Ga and 0.350 for ⁶⁷Zn, from PySCF's table. An atom's spin is that within its own sphere, so the atoms' spins add up to less than one, and H's small sphere holds only about 37% of a neutral H atom's. The spread is the share of the atoms over which the spin lies, by the participation ratio of their spins' sizes. The pattern's standard deviation is that in field of all the ESR lines together, resolved splittings included, from the couplings of all the cell's In, Ga and H, taken as those isotopes, over all directions, at a g of 2 and in a much greater field. It isn't one line's width, and where one nucleus gives most of it, ESR may see separate lines. In, Ga and Zn count as bonded to O within 2.65, 2.35 and 2.5 Å, and to H within 2.45, 2.2 and 2.25, and H to O within 1.3.", "film's_making": "The film is modelled by 7 cubic, periodic and stoichiometric cells of 161 atoms, with no surface and no hydrogen of their own. A learned potential cooled each from a melt, at 10 K/ps from 1,900 to 700 K, at no pressure. 1 more of this film's cells was dropped for beginning to crystallise. r²SCAN relaxed the cells to zero pressure, though a cube keeps a shear stress of about 1 GPa, and aged them: it put a vacancy (neutral, and +2) or a proton at each O, or a hydride beside each metal atom, relaxed, undid that and relaxed again, and kept any form that was over 0.04 eV lower with no O–O or metal–metal bond. A wider search can still find lower ones. A sputtered or ALD film isn't made so, and its structure may differ.", "known_errors": "Such a form is almost never the stable one, and many sites have none. Of about 2,100, 99% lay over the mean of the two neighbouring charges in HSE06, and a neutral H atom by 1.7 to 3.2 eV. In eight small radicals in r²SCAN, each element's largest principal values were on average within 3% of those of PySCF with all electrons. In another, whose spin lies in a p orbital of O, r²SCAN's isotropic part there was 50% too large, and HSE06's 4%. At a Zn with spin in its d shell, the core's term that is left out can exceed the isotropic coupling. In six defects' cells in r²SCAN, four k-points moved the largest isotropic coupling by at most 3%, though in three the gap closed, so a larger cell, which wasn't tried, might not hold the electron so. LAK's and HSE06's values are at r²SCAN's structure, and would differ at their own. No second code has repeated a film.", "lab_check": "Against the largest principal values at ten nuclei, of interstitial Zn in ZnSe, H in CaF₂, muonium in MgO and the radicals ZnH, GaO and InO, HSE06's median miss was 5%, with eight within 30%, which passes our bars of 15% and three quarters. r²SCAN's was 5%, and LAK's 6%. But the only Ga and In among them, in GaO and InO, were 46 and 68% too small in HSE06, 30 and 44% in r²SCAN, and 10 and 12% in LAK. We found no measured coupling of a vacancy, or in a film.", "series": "Hyperfine couplings: oxygen vacancies in amorphous In–Ga–Zn oxide (In:Ga:Zn = 2:1:2)", "cell": {"name": "cell 4, site 93", "atoms_with_no_defect": "In28 Ga14 Zn28 O91", "side_Å": 12.72, "film's_density_g/cm³": 6.03}, "charge": "+1", "metals_about_the_vacant_site_in_the_perfect_film": "InZn3", "atoms_within_4_Å_of_the_defect_or_described_below,_by_their_numbers_in_this_cell,_xyz_in_Å": "the vacant site: 0.00 0.00 0.00; Zn 43: 1.20 -0.30 0.97; Zn 68: -0.91 1.42 0.86; In 19: -0.83 -2.29 -0.56; O 77: 2.69 0.49 -0.13; O 107: -2.01 -1.01 -1.63; O 85: -2.52 1.53 -0.05; O 146: 0.39 2.79 1.15; O 81: -1.24 -2.33 1.53; O 114: 1.58 -2.02 1.69; Zn 63: 2.00 2.47 -0.02; O 140: 0.03 0.55 -3.14; O 99: 1.86 0.64 2.56; O 83: -2.03 0.79 2.52; Zn 42: -1.53 -1.02 3.02; O 75: 0.80 -3.37 -0.80; Ga 31: -1.67 -0.12 -3.18; O 70: 1.66 2.79 -1.77; Zn 45: -3.69 0.65 1.20; In 23: 3.49 -2.55 1.10", "about_this_form": ["A wider search in r²SCAN has since found a lower form at this site and charge.", "The perfect film here is a lower form of the cell, to which the search for this defect led."], "electrons": "one more than O²⁻, OH⁻, H⁻ and H₂ need", "spin's_spread": {"r²SCAN": 0.066, "LAK": 0.063, "HSE06": 0.054}, "atom_with_the_most_spin_in_its_sphere": {"r²SCAN": "Zn 43", "LAK": "Zn 43", "HSE06": "Zn 43"}, "nuclei,_which_are_any_H_and_the_atoms_with_the_most_spin_or_contact_density": [{"nucleus": "⁶⁷Zn of atom 43", "neighbours": "O at 1.90, 1.97 and 2.02 Å; nearest metal Zn at 2.73 Å", "from_the_defect_Å": 1.57, "in_the_perfect_film": "O at 1.86, 1.90, 1.94 and 2.12 Å; nearest metal Zn at 2.69 Å", "moved_from_there_Å": 0.41, "spin_in_s,_p_and_d": {"r²SCAN": "0.069 0.066 -0.001", "LAK": "0.074 0.071 -0.005", "HSE06": "0.075 0.068 0.000"}, "isotropic_coupling_MHz": {"r²SCAN": 313, "LAK": 321, "HSE06": 327}, "principal_values_MHz": {"r²SCAN": [301, 303, 335], "LAK": [308, 311, 345], "HSE06": [314, 317, 350]}}, {"nucleus": "⁶⁷Zn of atom 68", "neighbours": "O at 1.85, 1.91 and 2.10 Å; nearest metal Zn at 2.73 Å", "from_the_defect_Å": 1.89, "in_the_perfect_film": "O at 1.89, 1.93, 1.96 and 2.06 Å; nearest metal Zn at 2.72 Å", "moved_from_there_Å": 0.14, "spin_in_s,_p_and_d": {"r²SCAN": "0.034 0.040 0.015", "LAK": "0.033 0.041 0.015", "HSE06": "0.037 0.042 0.013"}, "isotropic_coupling_MHz": {"r²SCAN": 150, "LAK": 141, "HSE06": 159}, "principal_values_MHz": {"r²SCAN": [140, 145, 167], "LAK": [130, 135, 159], "HSE06": [149, 153, 176]}}, {"nucleus": "¹⁷O of atom 114", "neighbours_(and_how_many_O_each_metal_has)": "Zn at 1.90 Å (3 O), In at 2.07 Å (5 O), In at 2.07 Å (4 O)", "from_the_defect_Å": 3.07, "in_the_perfect_film": "Zn at 1.86 Å (4 O), In at 2.05 Å (4 O), In at 2.12 Å (5 O)", "moved_from_there_Å": 0.41, "spin_in_s,_p_and_d": {"r²SCAN": "0.003 0.032 0.000", "LAK": "0.003 0.033 0.000", "HSE06": "0.003 0.030 0.000"}, "isotropic_coupling_MHz": {"r²SCAN": -25.6, "LAK": -26.3, "HSE06": -27.1}, "principal_values_MHz": {"r²SCAN": [-19.1, -19.5, -38.2], "LAK": [-20.0, -20.2, -38.8], "HSE06": [-20.7, -21.1, -39.5]}}, {"nucleus": "¹⁷O of atom 77", "neighbours_(and_how_many_O_each_metal_has)": "Zn at 2.02 Å (3 O), Zn at 2.09 Å (4 O), In at 2.15 Å (5 O), In at 2.18 Å (6 O)", "from_the_defect_Å": 2.74, "in_the_perfect_film": "Zn at 2.00 Å (4 O), Zn at 2.12 Å (4 O), In at 2.13 Å (5 O), In at 2.19 Å (6 O)", "moved_from_there_Å": 0.28, "spin_in_s,_p_and_d": {"r²SCAN": "0.004 0.025 0.000", "LAK": "0.004 0.029 0.000", "HSE06": "0.004 0.023 0.000"}, "isotropic_coupling_MHz": {"r²SCAN": -35.1, "LAK": -36.2, "HSE06": -36.4}, "principal_values_MHz": {"r²SCAN": [-30.0, -30.1, -45.0], "LAK": [-30.7, -30.9, -47.0], "HSE06": [-31.4, -31.7, -46.2]}}, {"nucleus": "¹¹⁵In of atom 19", "neighbours": "O at 1.97, 2.04, 2.13 and 2.17 Å; nearest metal In at 3.16 Å", "from_the_defect_Å": 2.5, "in_the_perfect_film": "O at 2.02, 2.06, 2.14, 2.20 and 2.30 Å; nearest metal Zn at 3.05 Å", "moved_from_there_Å": 0.34, "spin_in_s,_p_and_d": {"r²SCAN": "0.006 0.008 0.005", "LAK": "0.004 0.006 0.006", "HSE06": "0.007 0.009 0.005"}, "isotropic_coupling_MHz": {"r²SCAN": 180, "LAK": 110, "HSE06": 189}, "principal_values_MHz": {"r²SCAN": [165, 169, 205], "LAK": [95, 99, 136], "HSE06": [173, 176, 218]}}, {"nucleus": "¹¹⁵In of atom 23", "neighbours": "O at 2.07, 2.07, 2.09, 2.21 and 2.41 Å; nearest metal Zn at 2.89 Å", "from_the_defect_Å": 4.46, "in_the_perfect_film": "O at 2.03, 2.05, 2.06 and 2.07 Å; nearest metal Zn at 2.91 Å", "moved_from_there_Å": 0.44, "spin_in_s,_p_and_d": {"r²SCAN": "0.003 0.001 0.000", "LAK": "0.002 0.001 0.000", "HSE06": "0.002 0.001 0.000"}, "isotropic_coupling_MHz": {"r²SCAN": 80.5, "LAK": 62.7, "HSE06": 68.2}, "principal_values_MHz": {"r²SCAN": [79.3, 79.4, 82.6], "LAK": [61.5, 61.6, 65.0], "HSE06": [67.0, 67.1, 70.5]}}], "ESR_pattern's_standard_deviation_mT": {"whole": {"r²SCAN": 25.3, "LAK": 17.5, "HSE06": 24.5}, "without_the_nucleus_that_adds_most": {"r²SCAN": 17.2, "LAK": 13.2, "HSE06": 14.9}}, "run_times": ["r²SCAN single point with spin, and hyperfine couplings, in VASP (160 atoms): 1,697 s on 16 vCPUs (Intel Xeon).", "LAK single point with spin, and hyperfine couplings, in VASP (160 atoms): 1,341 s on 16 vCPUs (Intel Xeon).", "HSE06 single point with spin, and hyperfine couplings, in VASP (160 atoms): 3,788 s on 32 vCPUs (Intel Xeon)."]}